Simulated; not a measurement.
{"formula": "C10H8Br2Cl2CuN2", "space_group": "P2_1/c", "property": "orbital make-up of the electronic states", "method": {"name": "r²SCAN+rVV10, with Löwdin's projections of the states", "program": "our DFT code", "known_error": "In our tests on 61 crystals, our DFT code and VASP agreed within 0.05 eV on a centre and 1 point on a share nine times in ten, but another choice of orbitals often changes a share by 10 to 60% of itself, and typically moves a centre by 0.1 eV, or by 0.3 for an early metal's d and 0.7 for a metal's p."}, "notes": ["Our DFT code projects the states on free atoms' orbitals, made orthogonal by Löwdin's method, and our own script averages over energy, so counts and shares are approximate.", "A shell's centre is the mean energy of the middle 80% of its filled states, over all its element's atoms, and its marks are the means around their 10% and 90% points. Its count includes its share of the bonds, so a formally empty shell has one too.", "Energies are from the valence-band top, and states are counted down to −12 eV. A shell may have gaps between its marks, so its centre is a mean and needn't be a level. Weight in a distant band can pull a mark far out, and the centre too.", "The shares of the highest filled and the lowest empty state are means over any states that are degenerate with them. Those within 0.3 eV can differ, since a flatter band nearby can outweigh that state.", "The rest of the states lies in shells that aren't named, such as most elements' outer s, or in no orbital, as between the atoms. Most metals' empty p shells aren't projected on, so their neighbours' counts and shares take in part of that weight.", "These states are calculated without spin–orbit coupling, which would split Br 4p.", "The remaining notes are on the crystal's structure and ground state.", "r²SCAN binds monovalent Cu in halides too weakly against divalent Cu and the metal, by 0.3 to 0.5 eV for each Cu atom in our tests against measurement. So it makes the real CuCl, CuBr and CuI unstable, and halides with less Cu too stable.", "Without a U, the gap in r²SCAN+rVV10 of a compound with moments on an open d shell can be several times too narrow.", "r²SCAN+rVV10 can choose the wrong magnetic order, or give one to a crystal that really has none."], "caution": "Some of these results are doubtful; see the notes after them.", "values": {"filled_shells": {"N 2p": {"electrons_per_atom": 3.5, "centre_eV": -5.5, "lower_mark_eV": -10.2, "upper_mark_eV": -2.2}, "H 1s": {"electrons_per_atom": 0.7, "centre_eV": -6.61, "lower_mark_eV": -10.7, "upper_mark_eV": -4.0}, "Cu 3d": {"electrons_per_atom": 9.4, "centre_eV": -2.27, "lower_mark_eV": -3.9, "upper_mark_eV": -0.9}, "C 2p": {"electrons_per_atom": 2.8, "centre_eV": -5.76, "lower_mark_eV": -10.6, "upper_mark_eV": -1.8}, "Br 4p": {"electrons_per_atom": 5.6, "centre_eV": -1.45, "lower_mark_eV": -3.3, "upper_mark_eV": -0.5}, "Cl 3p": {"electrons_per_atom": 5.0, "centre_eV": -3.75, "lower_mark_eV": -7.0, "upper_mark_eV": -1.8}}, "shares_within_0.3_eV_of_the_valence_band_top_percent": {"Br 4p": 53, "Cu 3d": 26, "N 2p": 11, "C 2p": 3, "H 1s": 1, "Cl 3p": 1, "the rest": 5}, "shares_within_0.3_eV_of_the_conduction_band_bottom_percent": {"Cu 3d": 49, "Br 4p": 28, "N 2p": 11, "C 2p": 2, "H 1s": 1, "Cl 3p": 1, "the rest": 7}, "shares_of_the_highest_filled_state_percent": {"Br 4p": 61, "Cu 3d": 21, "N 2p": 9, "C 2p": 3, "H 1s": 1, "Cl 3p": 1, "the rest": 4}, "shares_of_the_lowest_empty_state_percent": {"Cu 3d": 50, "Br 4p": 27, "N 2p": 12, "C 2p": 2, "H 1s": 1, "Cl 3p": 1, "the rest": 7}}, "structure": {"cell": {"a": 3.865, "b": 13.802, "c": 12.022, "beta": 91.86}, "sites": [["N", "4e", 0.0105, 0.1407, 0.0418], ["H", "4e", 0.0167, 0.0885, 0.6247], ["H", "4e", 0.1881, 0.6119, 0.3047], ["H", "4e", 0.2143, 0.182, 0.8923], ["H", "4e", 0.2051, 0.7144, 0.7476], ["Cu", "2a", 0, 0, 0], ["C", "4e", 0.0156, 0.1643, 0.6015], ["C", "4e", 0.1, 0.6687, 0.3587], ["C", "4e", 0.1051, 0.7348, 0.8273], ["C", "4e", 0.1246, 0.2077, 0.9713], ["C", "4e", 0.1336, 0.1949, 0.4995], ["Br", "4e", 0.3861, 0.5357, 0.6598], ["Cl", "4e", 0.2887, 0.1128, 0.4045]], "relaxed_in": "r²SCAN+rVV10", "starting_structure": "a measured one from the Crystallography Open Database"}, "ground_state": {"method": "r²SCAN+rVV10", "program": "our DFT code", "energy_above_hull_meV_per_atom": 289, "magnetic_order": "antiferromagnetic"}, "notes_on_the_results": {"notes": ["What a shell has below the lowest energy that is counted, as in the 2s bands of N, O and F, is left out, so its count can be short. That limit may run through a band here, so the marks and centres of N 2p, H 1s and C 2p may depend on it."]}, "run_times": {"this_property": ["Our DFT code, r²SCAN+rVV10 single point with density of states (100 atoms, 36 k-points, 140-point k-mesh for the density of states, spin-polarised): 7.5 min on 16 vCPUs (Intel Xeon)."]}}